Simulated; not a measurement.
{"formula": "Mo2IrB2", "space_group": "Pnnm", "property": "optical response and colour of a metal", "method": {"name": "r²SCAN", "program": "dft", "known_error": "In our tests on 21 metals, its reflectance near 633 nm missed the measured one by 4 percentage points in the median, but by 19 to 28 in copper, TiN and AuAl₂, and in an earlier test by 38 in VN."}, "notes": ["The spectrum is that of independent particles, without local fields or spin–orbit coupling. The free electrons' damping isn't calculated, but taken as 0.1 eV. The transitions between bands are smeared by 0.1 eV, and their lifetimes, which would smooth peaks and dips, are left out.", "A reflectance is a flat surface's at normal incidence, and the colour is that of its mirror reflection in daylight. They and ε are means over polarisations. The film is free-standing and has that mean ε, and the sunlight is AM1.5G. The sphere is far smaller than the wavelength, and a value for a range is a mean over photon energy.", "The lowest plasmon is taken as the first energy at which ε₁ rises through zero with an ε₂ under 2, or under 5 if that zero is sharp."], "structure": {"cell": {"a": 7.352, "b": 9.397, "c": 3.239}, "sites": [["Mo", "4g", 0.0717, 0.1381, 0], ["Mo", "4g", 0.3108, 0.8686, 0], ["Ir", "4g", 0.1214, 0.6107, 0], ["B", "4g", 0.376, 0.2619, 0], ["B", "4g", 0.3829, 0.4598, 0]], "relaxed_in": "r²SCAN", "starting_structure": "a measured one from the Crystallography Open Database"}, "values": {"unscreened_plasma_energy_of_free_electrons_eV": 3.41, "least_unscreened_plasma_energy_over_polarisations_eV": 2.79, "polarisation_of_plasmon_and_onset": "along b", "lowest_plasmon_eV": null, "interband_onset_eV": null, "reflectance_percent": {"450 nm": 54, "550 nm": 62, "633 nm": 66, "650 nm": 66}, "permittivity_at_633_nm": {"ε1": -8.9, "ε2": 32}, "interband_ε2": {"0.5 eV": 139, "0.75 eV": 78, "1 eV": 60, "1.25 eV": 50, "1.5 eV": 43, "2 eV": 30, "3 eV": 18, "5 eV": 14}, "plasmonic_quality_−ε1/ε2_at_633_nm": 0.28, "colour_CIELAB": {"L*": 83, "a*": 0, "b*": 7, "C*": 7}, "sunlight_absorbed_by_an_opaque_piece_percent": 35, "daylight_through_a_10_nm_film_percent": 17, "width_of_hyperbolic_range_eV": 0.0, "absorption_of_a_small_sphere_in_water_um2_per_um3": {"400 to 700 nm": 12, "700 to 1350 nm": 3.1}, "mean_interband_ε2_from_800_to_2500_nm": 67}, "ground_state": {"method": "r²SCAN", "program": "dft", "energy_above_hull_meV_per_atom": 43, "magnetic_order": "none"}, "notes_on_the_results": {"notes": ["The free electrons' plasma energy is 3.41 eV (2.8 along a, 4.1 along b and 3.2 along c). The plasmon is given for light polarised along b, where the crystal conducts best. That polarisation's ε₁ first rises through zero at 3.56 eV, but with an ε₂ of 12 that is too damped to count as a plasmon. That polarisation has no plasmon up to 24 eV.", "For light polarised along b, the ε₂ of the transitions between bands is already over 1 at 0.3 eV, the lowest energy that is looked at, so no onset is given.", "At 633 nm, depending on the polarisation, it reflects 61% along a, 70% along b and 67% along c, a contrast of 9 points.", "The absorption of a small sphere of it in water has no strong, clear peak between 0.5 and 5 eV, but rises to 38 μm² per μm³ by 5 eV. The sphere's plasmon needs ε₁ near −3.5 and a small ε₂.", "From 2.27 eV to 3.55 eV, ε₁ is negative for one polarisation and positive for another, and that is the widest of several such stretches. But to count as hyperbolic it has to be larger in size than ε₂ in both, and no such range is 0.05 eV wide. Within that stretch it comes nearest at 3.34 eV, where ε is 2.1 + 16i along a, −1.6 + 12i along b and 0.08 + 18i along c."]}, "run_times": {"this_property": ["r²SCAN single point with independent-particle optics (20 atoms, 280 k-points, 134 empty bands): 26 min on 16 vCPUs (AMD EPYC)."]}}